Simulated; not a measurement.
{"material": "amorphous SiO₂/largely crystalline HfO₂ with an oxide layer of 50% Ti and 50% U", "family": "dipole layers between amorphous silica and largely crystalline hafnia", "design": {"dopant": "U", "codopant": "Ti", "share": 50}, "added_cations_1e14_per_cm2": {"Ti": 3.63, "U": 3.63}, "method": "Learned potentials made this structure. NEP89 quenched the two films, and PET-MAD relaxed them, and then, with every mass set to 25 u, melted the middle of the stack at 5000 K, held it at 3200 K for 4.5 ps, cooled it to 1400 K in 9 ps and then to 100 K, and relaxed it. r²SCAN at 500 eV (PAW, Γ point, dipole correction) then relaxed it for up to 12 steps, towards 0.12 eV/Å. Atoms tagged 0 stayed where the potentials put them, and those tagged 2 moved as one body. The undoped stacks' and crystalline oxides' values were calculated beforehand in the DFT code, with the same PAW files. A threshold shift is the vacuum step of a blank, which is the same stack with a layer of HfO₂, less this stack's.", "check_against_measurements": "This method missed its check: for six elements, differences between mean shifts were 0.32 V off, where 0.25 was allowed and predicting no change gives 0.44. That supports a large change's direction, and not its size. The other quantities are unchecked. Measured with Ti alone, in other stacks: about +0.25 V for 1 nm of its oxide (Maeng et al., Applied Physics Letters 96, 082905, 2010). No measured shift was compared for U.", "limits": "There is no silicon channel, gate metal or fixed charge, and the layer was put at the interface by hand. The potentials have no explicit long-range electrostatics. PET-MAD's energies favour large dipoles more than r²SCAN's do, so it probably exaggerates differences between layers. The slab's free faces can set its gap. The melt's height is fixed by an assumed volume for each oxide, which the added thickness mostly repeats.", "note": "This is one small glass. Its step scatters from glass to glass by 0.6 to 1.2 V, depending on the layer, so only the mean of many is a prediction. A state's shares are as the DFT code divides it among the atoms, and another division would give other shares.", "zero_of_the_shifts": "The blank only adds HfO₂ to HfO₂, which should shift nothing, yet its vacuum step lies 0.26 ± 0.05 V from that of the stack with no layer, for an unknown cause. So the zero of these shifts is unsure by about that much, and those from the blank were mostly more negative than the measured ones. This layer's mean shift is negative from the blank and positive from the stack with no layer, so the calculation doesn't show which way it moves a threshold.", "threshold_shift_of_all_cells_V": {"mean": -0.193, "standard_error": 0.068, "cells": 116, "mean_from_the_stack_with_no_layer": 0.072}, "r2SCAN": {"vacuum_step_hafnia_less_silica_eV": -1.322, "slab_gap_eV": 1.154, "highest_filled_state_shares": {"O": 0.96, "Si": 0.04, "Hf": 0.0, "Ti": 0.0, "U": 0.0}, "lowest_empty_state_shares": {"O": 0.09, "Si": 0.0, "Hf": 0.0, "Ti": 0.01, "U": 0.91}, "threshold_shift_V": -0.539, "largest_force_left_eV_per_angstrom": 0.084, "dopants": {"Ti": {"effective_coordination_number": 4.18, "oxygen_bond_angstrom": 1.852, "share_of_its_oxygens_on_Si": 0.13, "share_of_its_oxygens_on_Hf": 0.4}, "U": {"effective_coordination_number": 4.23, "oxygen_bond_angstrom": 2.002, "share_of_its_oxygens_on_Si": 0.12, "share_of_its_oxygens_on_Hf": 0.41}}, "Si_O_Si_bridges": 47, "oxygens_on_one_Si": 3, "O_O_bonds": 0}, "structure_from_the_learned_potentials": {"cell_angstrom": [10.5, 10.5, 30.0], "elements": "O O O O Si O Si O O O O O Si O O Si Si Si O Si Si O O O Si O Si O O Si O O O Si O O O O O Si Si O O Si O O O O O Si Si O O O O O O Si Si O Si O O O Si Si O O Si O O Si O Hf Hf O O O O O O O O O O O O Hf O O Hf Hf O O O Hf Hf O O Hf O Hf Hf O Hf Hf Hf Hf O O Hf O Hf O O O O O O O O O O Hf O O O O Hf Hf Hf Hf O O O O Hf O Hf O O Hf O O Ti U Ti O O O U O O Ti O O O Ti O O O O O O O O O O O U U O", "tags": "0100111100100001010001101111000100100000111011001000101111110001101011012121122222111221122212221112111211211122221211112111212221121222222121111111111111111111111111111111", "positions_angstrom": [[7.958, 3.794, 7.796], [6.081, 8.515, 10.218], [5.118, 6.359, 5.496], [9.864, 5.05, 6.245], [2.896, 9.72, 9.676], [0.817, 2.851, 9.951], [3.573, 4.478, 11.08], [3.088, 0.255, 14.099], [9.252, 0.925, 7.947], [0.346, 1.408, 5.814], [5.086, 4.401, 11.761], [6.62, 9.999, 7.81], [1.799, 3.466, 8.758], [5.679, 4.941, 7.585], [5.818, 0.955, 5.637], [0.199, 7.738, 12.199], [1.825, 1.175, 6.492], [5.864, 8.4, 11.833], [1.164, 7.209, 6.703], [4.845, 2.131, 6.188], [5.746, 4.946, 5.952], [6.311, 3.8, 9.825], [6.354, 2.18, 12.033], [1.703, 10.051, 6.497], [0.918, 1.36, 10.567], [10.379, 9.233, 12.747], [8.093, 6.433, 11.987], [1.562, 9.298, 18.7], [5.318, 7.782, 7.826], [0.31, 5.913, 7.277], [3.46, 8.271, 6.151], [8.022, 9.611, 15.935], [8.858, 8.914, 8.976], [5.643, 9.071, 8.759], [2.924, 8.796, 10.972], [2.117, 8.838, 8.576], [7.311, 4.863, 5.487], [4.976, 3.59, 5.436], [1.847, 2.175, 7.78], [2.095, 8.552, 6.978], [9.386, 7.485, 9.55], [9.556, 6.68, 12.705], [7.688, 0.549, 10.162], [9.296, 1.217, 6.318], [8.284, 6.648, 10.381], [3.171, 3.786, 9.63], [4.357, 10.012, 9.077], [9.771, 6.56, 8.302], [1.706, 7.32, 12.624], [6.4, 3.652, 8.269], [5.002, 7.804, 6.226], [8.697, 2.614, 5.742], [0.125, 7.758, 10.568], [8.28, 0.032, 5.768], [10.243, 0.316, 10.173], [8.628, 0.73, 12.6], [3.148, 6.043, 10.806], [8.935, 0.027, 9.254], [7.772, 1.548, 11.473], [10.482, 0.706, 14.464], [6.719, 10.214, 6.173], [3.318, 1.574, 5.914], [5.481, 2.404, 7.698], [8.333, 3.011, 11.099], [10.144, 0.314, 12.908], [8.514, 4.124, 6.299], [2.291, 0.651, 10.087], [6.064, 8.851, 5.548], [6.724, 3.739, 11.407], [7.41, 5.01, 12.279], [1.253, 4.799, 8.009], [3.064, 7.373, 11.716], [6.277, 2.389, 22.741], [8.952, 9.325, 20.245], [7.742, 2.387, 24.133], [2.344, 4.101, 20.59], [0.289, 6.171, 16.162], [1.024, 5.89, 22.744], [1.024, 9.394, 22.74], [1.027, 2.393, 22.75], [9.0, 9.403, 22.543], [3.788, 7.643, 24.5], [7.881, 0.503, 20.619], [9.625, 7.636, 18.678], [6.866, 3.715, 17.113], [6.594, 4.135, 24.563], [3.751, 9.404, 22.544], [6.089, 9.637, 16.802], [0.297, 3.517, 16.664], [3.786, 4.141, 24.51], [5.164, 7.638, 23.034], [7.747, 5.886, 24.132], [4.84, 5.28, 16.009], [1.349, 7.642, 24.552], [9.002, 2.39, 22.551], [5.158, 0.64, 23.033], [2.62, 0.522, 18.169], [4.561, 7.541, 12.342], [5.671, 9.865, 12.497], [10.408, 0.643, 23.035], [4.448, 10.427, 17.764], [6.221, 7.372, 19.359], [1.769, 9.334, 20.751], [6.6, 7.638, 24.559], [3.455, 5.891, 20.415], [6.031, 4.143, 18.942], [7.747, 9.391, 24.129], [6.302, 0.899, 19.414], [10.071, 4.178, 20.806], [2.668, 0.559, 20.233], [2.496, 5.89, 24.129], [6.274, 9.389, 22.744], [2.495, 2.391, 24.138], [9.034, 4.142, 24.507], [7.369, 2.774, 19.738], [1.343, 0.64, 24.562], [5.074, 0.907, 20.94], [2.545, 7.614, 20.678], [4.948, 4.116, 20.864], [5.054, 7.391, 20.888], [9.034, 0.639, 24.508], [7.378, 5.626, 19.413], [1.792, 5.872, 18.804], [9.192, 6.136, 20.179], [6.591, 0.64, 24.558], [4.776, 5.779, 18.867], [3.785, 0.643, 24.506], [1.346, 4.144, 24.564], [10.412, 7.642, 23.031], [9.121, 2.161, 20.448], [0.947, 3.89, 19.04], [10.41, 4.139, 23.038], [4.949, 2.425, 18.835], [9.001, 5.892, 22.547], [9.039, 7.644, 24.5], [3.754, 5.887, 22.547], [2.496, 9.394, 24.128], [3.752, 2.395, 22.552], [5.159, 4.136, 23.038], [5.449, 3.081, 14.622], [6.275, 5.886, 22.748], [3.633, 2.461, 20.421], [7.843, 7.696, 20.623], [6.728, 9.372, 18.885], [4.397, 7.0, 16.061], [4.122, 4.37, 14.169], [4.822, 10.168, 14.08], [10.218, 2.317, 18.876], [6.989, 1.027, 17.401], [9.373, 10.282, 18.384], [9.325, 4.542, 16.332], [5.697, 7.658, 17.294], [10.428, 7.914, 20.951], [6.782, 2.281, 16.015], [4.955, 8.679, 15.139], [10.419, 0.344, 20.926], [2.83, 3.94, 12.426], [1.848, 1.354, 14.796], [2.419, 2.502, 18.61], [3.412, 6.101, 14.239], [0.789, 1.28, 12.21], [2.577, 2.921, 14.952], [8.092, 5.67, 15.743], [7.137, 7.654, 12.479], [5.789, 0.632, 15.234], [9.803, 5.114, 18.443], [8.504, 2.323, 15.59], [2.799, 7.45, 16.758], [1.453, 0.81, 16.527], [0.891, 7.399, 17.603], [9.576, 0.168, 16.506], [0.134, 8.935, 16.363]]}, "structure_after_r2SCAN": {"cell_angstrom": [10.5, 10.5, 30.0], "elements": "O O O O Si O Si O O O O O Si O O Si Si Si O Si Si O O O Si O Si O O Si O O O Si O O O O O Si Si O O Si O O O O O Si Si O O O O O O Si Si O Si O O O Si Si O O Si O O Si O Hf Hf O O O O O O O O O O O O Hf O O Hf Hf O O O Hf Hf O O Hf O Hf Hf O Hf Hf Hf Hf O O Hf O Hf O O O O O O O O O O Hf O O O O Hf Hf Hf Hf O O O O Hf O Hf O O Hf O O Ti U Ti O O O U O O Ti O O O Ti O O O O O O O O O O O U U O", "tags": "0100111100100001010001101111000100100000111011001000101111110001101011012121122222111221122212221112111211211122221211112111212221121222222121111111111111111111111111111111", "positions_angstrom": [[7.958, 3.794, 7.796], [6.095, 8.507, 10.21], [5.118, 6.359, 5.496], [9.864, 5.05, 6.245], [2.893, 9.716, 9.68], [0.833, 2.841, 9.97], [3.559, 4.468, 11.063], [2.965, -0.044, 13.956], [9.252, 0.925, 7.947], [0.346, 1.408, 5.814], [5.031, 4.3, 11.805], [6.62, 9.999, 7.81], [1.799, 3.466, 8.758], [5.679, 4.941, 7.585], [5.818, 0.955, 5.637], [0.196, 7.682, 12.173], [1.825, 1.175, 6.492], [5.897, 8.395, 11.815], [1.164, 7.209, 6.703], [4.845, 2.131, 6.188], [5.746, 4.946, 5.952], [6.291, 3.835, 9.823], [6.314, 2.138, 11.972], [1.703, 10.051, 6.497], [0.907, 1.346, 10.588], [10.337, 9.171, 12.704], [8.089, 6.398, 11.956], [1.387, 8.989, 18.547], [5.318, 7.782, 7.826], [0.31, 5.913, 7.277], [3.46, 8.271, 6.151], [7.946, 9.45, 15.827], [8.858, 8.914, 8.976], [5.643, 9.071, 8.759], [2.891, 8.782, 10.969], [2.117, 8.838, 8.576], [7.311, 4.863, 5.487], [4.976, 3.59, 5.436], [1.847, 2.175, 7.78], [2.095, 8.552, 6.978], [9.384, 7.482, 9.542], [9.558, 6.616, 12.664], [7.66, 0.529, 10.126], [9.296, 1.217, 6.318], [8.271, 6.648, 10.36], [3.174, 3.79, 9.614], [4.357, 10.012, 9.077], [9.771, 6.56, 8.302], [1.704, 7.28, 12.625], [6.4, 3.652, 8.269], [5.002, 7.804, 6.226], [8.697, 2.614, 5.742], [0.138, 7.716, 10.547], [8.28, 0.032, 5.768], [10.223, 0.322, 10.181], [8.566, 0.669, 12.567], [3.191, 6.043, 10.82], [8.928, 0.024, 9.243], [7.731, 1.508, 11.443], [10.374, 0.573, 14.465], [6.719, 10.214, 6.173], [3.318, 1.574, 5.914], [5.481, 2.404, 7.698], [8.318, 2.97, 11.097], [10.07, 0.241, 12.885], [8.514, 4.124, 6.299], [2.281, 0.64, 10.111], [6.064, 8.851, 5.548], [6.718, 3.696, 11.388], [7.37, 4.992, 12.223], [1.253, 4.799, 8.009], [3.068, 7.372, 11.725], [6.008, 1.998, 22.605], [8.653, 8.941, 20.165], [7.473, 1.996, 23.997], [2.09, 3.749, 20.432], [0.034, 5.968, 16.075], [0.755, 5.499, 22.608], [0.756, 9.003, 22.604], [0.758, 2.002, 22.614], [8.731, 9.012, 22.407], [3.519, 7.252, 24.364], [7.637, 0.141, 20.503], [9.432, 7.195, 18.528], [6.692, 3.404, 17.032], [6.325, 3.744, 24.427], [3.482, 9.013, 22.408], [6.012, 9.284, 16.703], [0.279, 3.288, 16.595], [3.518, 3.75, 24.374], [4.895, 7.247, 22.898], [7.478, 5.495, 23.996], [4.496, 4.867, 16.012], [1.08, 7.251, 24.416], [8.734, 1.999, 22.415], [4.889, 0.249, 22.897], [2.538, 0.148, 18.066], [4.556, 7.613, 12.348], [5.728, 9.852, 12.51], [10.139, 0.252, 22.899], [4.398, 10.039, 17.759], [5.982, 6.989, 19.246], [1.535, 8.99, 20.64], [6.331, 7.246, 24.423], [3.202, 5.531, 20.277], [5.78, 3.768, 18.83], [7.478, 9.0, 23.993], [6.041, 0.515, 19.296], [9.826, 3.753, 20.635], [2.47, 0.172, 20.123], [2.228, 5.499, 23.993], [6.005, 8.998, 22.608], [2.226, 2.0, 24.002], [8.765, 3.75, 24.371], [7.1, 2.401, 19.635], [1.074, 0.249, 24.426], [4.83, 0.54, 20.816], [2.253, 7.244, 20.423], [4.693, 3.742, 20.73], [4.783, 7.023, 20.756], [8.765, 0.248, 24.372], [7.117, 5.241, 19.321], [1.496, 5.457, 18.593], [8.939, 5.736, 20.06], [6.322, 0.249, 24.422], [4.528, 5.428, 18.737], [3.516, 0.252, 24.37], [1.077, 3.753, 24.428], [10.143, 7.252, 22.895], [8.867, 1.782, 20.283], [0.704, 3.497, 18.859], [10.142, 3.748, 22.902], [4.675, 2.05, 18.692], [8.732, 5.501, 22.411], [8.77, 7.253, 24.364], [3.485, 5.496, 22.411], [2.227, 9.003, 23.992], [3.483, 2.004, 22.416], [4.89, 3.745, 22.902], [5.422, 2.853, 14.574], [6.006, 5.494, 22.612], [3.38, 2.109, 20.311], [7.598, 7.279, 20.51], [6.604, 8.977, 18.793], [4.212, 6.685, 15.953], [4.028, 4.112, 14.104], [4.704, 9.886, 14.022], [9.895, 1.89, 18.614], [6.882, 0.699, 17.344], [9.156, 9.849, 18.295], [9.194, 4.188, 16.218], [5.586, 7.282, 17.154], [10.158, 7.521, 20.814], [6.629, 1.966, 15.954], [4.852, 8.403, 15.092], [10.182, -0.047, 20.778], [2.738, 3.915, 12.38], [1.778, 1.08, 14.694], [2.149, 2.084, 18.53], [3.613, 6.017, 14.122], [0.742, 1.229, 12.24], [2.535, 2.659, 14.806], [7.965, 5.14, 15.364], [7.147, 7.621, 12.47], [5.572, 0.353, 15.245], [9.456, 4.652, 18.287], [8.384, 2.009, 15.556], [2.625, 7.186, 16.641], [1.445, 0.49, 16.407], [0.713, 7.134, 17.504], [9.464, -0.008, 16.528], [-0.049, 8.748, 16.279]]}, "run_times": ["melt and quench of 2 cells with the learned potential PET-MAD, 64 runs (172 atoms): 2,239 to 7,518 s each on 4 vCPUs (AMD EPYC, Intel Xeon).", "r²SCAN relaxation, 127 runs (172 atoms): 419 to 7,161 s each on 16 vCPUs (AMD EPYC, Intel Xeon).", "HSE06 single point, 3 runs (172 atoms): 728 to 854 s each on 16 vCPUs (AMD EPYC)."]}